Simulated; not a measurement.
{"formula": "Ta5RhPt4", "space_group": "P4/mmm", "property": "electric field gradients and quadrupole couplings", "method": {"name": "r²SCAN", "program": "dft", "known_error": "These runs use's own PAW data, which differ from the ground state's."}, "notes": ["The gradients are for atoms at rest. Vzz is the tensor's principal value of largest size. A coupling is the size of eQVzz/h, for the isotope's tabulated quadrupole moment Q (Stone, IAEA, INDC(NDS)-0833, 2021). A site's number counts its element's sites in the structure's order.", "Spin–orbit coupling is left out, which can move the gradients at and beside Ta and Pt. In our tests it moved some heavy elements' by next to nothing, and Bi's in Bi₂Se₃ by over half."], "caution": "Some of these results are doubtful; see the notes after them.", "values": {"sites": {"Ta1": {"Vzz_1e21_V_per_m2": 5.83, "asymmetry": 0.0, "isotope": "181Ta", "quadrupole_coupling_size_MHz": 447, "highest_NQR_line_MHz": 95.7}, "Ta2": {"Vzz_1e21_V_per_m2": 5.77, "asymmetry": 0.0, "isotope": "181Ta", "quadrupole_coupling_size_MHz": 442, "highest_NQR_line_MHz": 94.8}, "Ta3": {"Vzz_1e21_V_per_m2": null}, "Rh": {"Vzz_1e21_V_per_m2": null}, "Pt1": {"Vzz_1e21_V_per_m2": -18.9, "asymmetry": 0.0, "Vzz_axis": "along c"}, "Pt2": {"Vzz_1e21_V_per_m2": -17.5, "asymmetry": 0.0, "Vzz_axis": "along c"}}}, "structure": {"cell": {"a": 2.81, "c": 20.286}, "sites": [["Ta", "1a", 0, 0, 0], ["Ta", "2g", 0, 0, 0.202], ["Ta", "2g", 0, 0, 0.4046], ["Rh", "1d", 0.5, 0.5, 0.5], ["Pt", "2h", 0.5, 0.5, 0.1009], ["Pt", "2h", 0.5, 0.5, 0.3022]], "relaxed_in": "r²SCAN", "starting_structure": "a calculated one from the Alexandria database"}, "ground_state": {"method": "r²SCAN", "program": "dft", "energy_above_hull_meV_per_atom": 17, "magnetic_order": "none"}, "notes_on_the_results": {"notes": ["In 10²¹ V/m², Vzz comes out as +0.12 (asymmetry 0.00) at Ta3 and +0.14 (asymmetry 0.00) at Rh. That isn't given as a value, since it changes much with the k-points.", "By Löwdin's projections in the DFT code, Pt1's d orbitals hold 8.82 electrons, and dxy + dx²−y² − (dxz + dyz)/2 − dz² is +0.03, with z along the axis of Vzz; Pt2's d orbitals hold 8.83 electrons, and dxy + dx²−y² − (dxz + dyz)/2 − dz² is +0.02, with z along the axis of Vzz. These counts move charge from anions to cations, so they compare only between sites with like neighbours, and to about 0.03 electron. A positive imbalance makes Vzz more positive, but uneven p orbitals, which aren't counted, often outweigh it.", "The gradient at Pt1 and Pt2 is what is left of large parts that cancel.", "At Ta1 and Ta2, a coarser mesh of k-points may change the gradient by up to a quarter, or by 0.04 × 10²¹ V/m² where it is small.", "We haven't compared a gradient at Pt1 and Pt2 with measurement, so the known error doesn't cover it."]}, "run_times": {"this_property": ["r²SCAN single point with electric field gradients (10 atoms, 2,646 k-points): 2.3 min on 4 vCPUs (Intel Xeon).", "r²SCAN single point with electric field gradients on a coarser k-mesh as a check (10 atoms, 1,156 k-points): 78 s on 4 vCPUs (Intel Xeon).", "r²SCAN single point (10 atoms, 676 k-points): 32 s on 4 vCPUs (AMD EPYC).", "Together these used 17 vCPU-minutes."]}}